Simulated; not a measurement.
{"formula": "LuAu", "space_group": "Pm-3m", "property": "orbital make-up of the electronic states", "method": {"name": "r²SCAN, with Löwdin's projections of the states", "program": "our DFT code", "known_error": "In our tests on 61 crystals, our DFT code and VASP agreed within 0.05 eV on a centre and 1 point on a share nine times in ten, but another choice of orbitals often changes a share by 10 to 60% of itself, and typically moves a centre by 0.1 eV, or by 0.3 for an early metal's d and 0.7 for a metal's p."}, "notes": ["Our DFT code projects the states on free atoms' orbitals, made orthogonal by Löwdin's method, and our own script averages over energy, so counts and shares are approximate.", "A shell's centre is the mean energy of the middle 80% of its filled states, over all its element's atoms, and its marks are the means around their 10% and 90% points. Its count includes its share of the bonds, so a formally empty shell has one too.", "Energies are from the Fermi level, and states are counted down to −12 eV, or −17 for Lu 5d. A shell may have gaps between its marks, so its centre is a mean and needn't be a level. Weight in a distant band can pull a mark far out, and the centre too.", "Densities of states are of both spins, and are converged to about 5%, except beside narrow peaks and in dips. Those at the Fermi level are averaged over about 0.1 eV, so beside a steep edge they take in its tail.", "The rest of the states lies in shells that aren't named, such as most elements' outer s, or in no orbital, as between the atoms. Most metals' empty p shells aren't projected on, so their neighbours' counts and shares take in part of that weight.", "The d shell of Lu is wide enough to take in part of the neighbours' states, so its weight in the filled states and at the Fermi level can be too high.", "r²SCAN puts Lu's filled 4f levels too high, so their centre is too shallow.", "These states are calculated without spin–orbit coupling, which would split Au 5d and Lu 4f.", "The remaining notes are on the crystal's structure and ground state.", "A real form can lie above another if it is made at high pressure or temperature. DFT can also misrank two forms, as r²SCAN puts rutile above anatase, and hcp Co above bcc."], "structure": {"cell": {"a": 3.504}, "sites": [["Lu", "1a", 0, 0, 0], ["Au", "1b", 0.5, 0.5, 0.5]], "relaxed_in": "r²SCAN", "starting_structure": "a measured one from the Crystallography Open Database"}, "values": {"filled_shells": {"Lu 5d": {"electrons_per_atom": 2.2, "centre_eV": -2.99, "lower_mark_eV": -6.1, "upper_mark_eV": -0.4}, "Lu 4f": {"electrons_per_atom": 14.0, "centre_eV": -5.5, "lower_mark_eV": -5.6, "upper_mark_eV": -5.3}, "Au 5d": {"electrons_per_atom": 9.5, "centre_eV": -5.21, "lower_mark_eV": -6.0, "upper_mark_eV": -4.1}}, "states_at_the_fermi_level_per_eV_per_atom": 0.45, "mean_states_per_eV_per_atom_in_ranges_from_the_fermi_level": {"−1.5 to 0 eV": 0.51, "−0.3 to 0 eV": 0.45, "0 to 0.3 eV": 0.46, "0 to 1.5 eV": 0.68}, "shares_at_the_fermi_level_percent": {"Lu 5d": 59, "Au 5d": 8, "the rest": 33}, "states_at_the_fermi_level_per_eV_per_atom_of_its_element": {"Lu 5d": 0.53, "Lu 4f": 0.001, "Au 5d": 0.072}}, "ground_state": {"method": "r²SCAN", "program": "our DFT code", "energy_above_hull_meV_per_atom": 17, "magnetic_order": "none"}, "notes_on_the_results": {"notes": ["Within 1.5 eV of the Fermi level the density of states, per eV and atom and averaged over about 0.1 eV, is highest (1.42) at +1.10 eV. It stays above half of that from +0.73 to +1.23 eV. Within 1.5 eV of the Fermi level it is lowest (0.25) at +1.45 eV.", "The remaining notes are on the crystal's structure and ground state.", "The crystal lies 17 meV per atom above another structure of this formula, one built by analogy with a form of TmAu, in space group Cmcm."]}, "run_times": {"this_property": ["Our DFT code, r²SCAN single point with density of states (2 atoms, 10×10×10 k-mesh, 19×19×19 k-mesh for the density of states): 11 s on 4 vCPUs (AMD EPYC)."]}}